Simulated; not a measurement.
{"formula": "MnAl6", "space_group": "Cmcm", "property": "surface energy and work function", "of": {"face": "(1 1 0)", "termination": "Al, with 2 Al at 0.56 Å beneath it as cut"}, "method": {"name": "r²SCAN on a slab", "program": "dft", "known_error": "In our r²SCAN tests on four faces of Fe and Ni, work functions were 0.25 to 1.0 eV too low, and Fe's mean surface energy matched measurement; other magnets' are untested."}, "notes": ["The slab was started in the crystal's magnetic order, and no other was tried at the face.", "The surface stress is rough: in our test on one face of a metal, it went from 0.8 to 1.9 N/m with the mesh and the thickness.", "The moments are sizes, for each element's outermost atoms, however deep those lie. Each is within a sphere whose radius is about 0.4 of its atom's shortest bond, so a change in that bond at the face changes the value by that alone.", "The cut breaks 50.5 Al–Al (2.54 to 2.96 Å) and 4.6 Mn–Al (2.62 Å) bonds per nm², for the two new faces together.", "The slab is bare and stoichiometric. A learned potential (PET-OMat) chose its cut and starting positions, from which r²SCAN relaxed it. A reconstruction may have been missed, and no other thickness was tried.", "The remaining notes are on the crystal's structure and ground state.", "r²SCAN can give a metal moments that are too large, or that the real one lacks, and can choose the wrong order."], "structure": {"cell": {"a": 7.502, "b": 6.427, "c": 8.815}, "sites": [["Mn", "4c", 0, 0.0382, 0.25], ["Al", "8e", 0.1748, 0, 0], ["Al", "8f", 0, 0.3581, 0.1001], ["Al", "8g", 0.1835, 0.7111, 0.25]], "relaxed_in": "r²SCAN", "starting_structure": "a calculated one from the Materials Project", "slab": {"atoms": 42, "thickness_A": 14.6, "surface_cell": {"a": 4.94, "b": 8.82, "gamma": 90.0}}}, "values": {"surface_energy_J_per_m2": 1.29, "work_function_eV": 4.25, "tensile_surface_stress_averaged_over_directions_N_per_m": 1.0, "outer_atoms_move_out_from_slab_middle_A": {"Al": -0.08}, "moment_within_spheres_of_topmost_atoms_μB": {"Mn": 2.68}, "their_moment_within_spheres_in_the_crystal_μB": {"Mn": 1.63}}, "ground_state": {"method": "r²SCAN", "program": "dft", "energy_above_hull_meV_per_atom": 16, "magnetic_order": "antiferromagnetic"}, "notes_on_the_results": {"notes": ["Another cut of this face gives 1.3 J/m²."]}, "run_times": {"this_property": ["The learned potential PET-OMat, first guess at the structure, which DFT may not use (14 atoms): 8 s on 4 vCPUs (Intel Xeon).", "The learned potential PET-OMat, screening and relaxations of candidate slabs, 3 runs (at most 96 atoms): from 59 s (1 face) to 2.4 min (12 faces) on 16 vCPUs, summing to 4.5 min.", "r²SCAN relaxation in a fixed cell, 6 runs (spin-polarised, cell with vacuum): from 3.3 min (28 atoms, 64 k-points, 4 steps) to 15 min (56 atoms, 32 k-points, 7 steps) on 16 vCPUs (AMD EPYC), summing to 63 min.", "r²SCAN single point, 10 runs (spin-polarised): from 36 s (14 atoms, 968 k-points) to 20 min (56 atoms, 66 k-points, cell with vacuum) on 16 vCPUs, summing to 55 min.", "Together these used 33 vCPU-hours.", "These runs were for 6 cuts of its faces together."]}}